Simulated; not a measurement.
{"formula": "Cr2GeC", "space_group": "P6_3/mmc", "property": "surface energy and work function", "of": {"face": "(0 0 0 1)", "terminations": ["Ge, with Cr at 1.99 Å beneath it as cut", "Cr, with C at 1.02 Å beneath it as cut"]}, "method": {"name": "r²SCAN on a slab", "program": "dft", "known_error": "In our r²SCAN tests on four faces of Fe and Ni, work functions were 0.25 to 1.0 eV too low, and Fe's mean surface energy matched measurement; other magnets' are untested."}, "notes": ["The slab was started in the crystal's magnetic order, and no other was tried at the face.", "The surface stress is rough: in our test on one face of a metal, it went from 0.8 to 1.9 N/m with the mesh and the thickness.", "The moments are sizes, for each element's outermost atoms, however deep those lie. Each is within a sphere whose radius is about 0.4 of its atom's shortest bond, so a change in that bond at the face changes the value by that alone.", "The cut breaks 37.9 Cr–Ge (2.64 Å) bonds per nm², for the two new faces together.", "The slab's two sides differ, so its energy and stress are their means, and any pair of numbers is in the order of the terminations.", "The slab is bare and stoichiometric. A learned potential (PET-OMat) chose its cut and starting positions, from which r²SCAN relaxed it, with its middle held. A reconstruction may have been missed, and no other thickness was tried.", "The remaining notes are on the crystal's structure and ground state.", "r²SCAN can give a metal moments that are too large, or that the real one lacks, and can choose the wrong order."], "structure": {"cell": {"a": 3.024, "c": 12.039}, "sites": [["Cr", "4f", "1/3", "2/3", 0.585], ["Ge", "2c", "1/3", "2/3", 0.25], ["C", "2a", 0, 0, 0]], "relaxed_in": "r²SCAN", "starting_structure": "a calculated one from the Materials Project", "slab": {"atoms": 8, "thickness_A": 12.0, "surface_cell": {"a": 3.02, "b": 3.02, "gamma": 120.0}}}, "values": {"mean_surface_energy_J_per_m2": 1.87, "work_function_eV": [5.36, 4.24], "mean_tensile_surface_stress_averaged_over_directions_N_per_m": 1.7, "outer_atoms_move_out_from_slab_middle_A": [{"Ge": 0.21}, {"Cr": -0.12}], "moment_within_spheres_of_topmost_atoms_μB": [{"Cr": 2.04}, {"Cr": 2.62}], "their_moment_within_spheres_in_the_crystal_μB": [{"Cr": 1.94}, {"Cr": 1.94}]}, "ground_state": {"method": "r²SCAN", "program": "dft", "energy_above_hull_meV_per_atom": 0, "magnetic_order": "antiferromagnetic"}, "notes_on_the_results": {"notes": ["Another cut of this face gives 1.87 J/m², as the mean of its two sides.", "Another cut of this face gives 1.98 J/m²."]}, "run_times": {"this_property": ["The learned potential PET-OMat, first guess at the structure, which DFT may not use (8 atoms): 9 s on 4 vCPUs (AMD EPYC).", "The learned potential PET-OMat, screening and relaxations of candidate slabs, 3 runs (at most 96 atoms): from 34 s (1 face) to 4.0 min (13 faces) on 16 vCPUs, summing to 5.6 min.", "r²SCAN relaxation in a fixed cell, 5 runs (spin-polarised, cell with vacuum): from 18 s (8 atoms, 144 k-points, 6 steps) to 5.7 min (40 atoms, 36 k-points, 7 steps) on 16 vCPUs, summing to 9.8 min.", "r²SCAN single point, 7 runs (spin-polarised): from 16 s (8 atoms, 1,944 k-points) to 4.7 min (40 atoms, 90 k-points, cell with vacuum) on 16 vCPUs (AMD EPYC), summing to 12 min.", "r²SCAN single point, 2 runs (8 atoms, 324 k-points, spin-polarised, cell with vacuum): 42 to 45 s each on 4 vCPUs (AMD EPYC).", "Together these used 7.3 vCPU-hours.", "These runs were for 5 cuts of its faces together."]}}